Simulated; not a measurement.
{"formula": "Mg2ZrIr3", "space_group": "Cmmm", "property": "plasma frequency and Fermi velocity", "method": {"name": "r²SCAN", "program": "The DFT code and BoltzTraP2 26.3.1", "known_error": "In our tests on 28 metals, its plasma frequencies missed the measured ones by 13% in the median and were mostly too high, most of all in the magnets Fe and FeSn, at 1.7 and 2.6 times the measured."}, "notes": ["BoltzTraP2 interpolated the bands from 478 irreducible k-points. The sums over the Fermi surface are at 300 K, without spin–orbit coupling. The plasma frequency is Drude's, unscreened. All electrons are taken to have one mean free path λ, which isn't calculated. Correlations that make electrons heavier are left out."], "values": {"plasma_frequency_eV": 5.47, "rms_fermi_velocity_1e5_m_per_s": 8.45, "resistivity_times_mean_free_path_1e-16_ohm_m2": 14.4, "lowest_plasma_frequency_eV": 5.39, "highest_plasma_frequency_eV": 5.57, "resistivity_times_mean_free_path_along_best_axis_1e-16_ohm_m2": 14.1, "resistivity_times_mean_free_path_along_worst_axis_1e-16_ohm_m2": 14.9}, "structure": {"cell": {"a": 4.49, "b": 13.444, "c": 6.261}, "sites": [["Mg", "2a", 0, 0, 0], ["Mg", "2d", 0, 0, 0.5], ["Mg", "4i", 0, 0.3321, 0], ["Zr", "4j", 0, 0.3383, 0.5], ["Ir", "4l", 0, 0.5, 0.2414], ["Ir", "8n", 0, 0.1669, 0.246]], "relaxed_in": "r²SCAN", "starting_structure": "a calculated one from the Alexandria database"}, "ground_state": {"method": "r²SCAN", "program": "dft", "energy_above_hull_meV_per_atom": 0, "magnetic_order": "none"}, "notes_on_the_results": {"notes": ["The plasma frequency is 5.57 eV along a, 5.45 along b and 5.39 along c, with a root mean square of 5.47. On their own k-mesh, these sums have 0.25 states per eV and atom at the Fermi level.", "The resistivity times λ is 14.1 × 10⁻¹⁶ Ω m² along a, 14.3 along c and 14.9 along b, with a harmonic mean of 14.4."]}, "run_times": {"this_property": ["r²SCAN single point with band energies, 5 runs (12 atoms, 240 k-points): from 7 s (bands at 83 k-points) to 31 s (bands at 320 k-points) on 16 vCPUs, summing to 78 s.", "BoltzTraP2, band interpolation and Boltzmann transport, 3 runs (12 atoms, 6 bands): from 12 s (192 irreducible k-points) to 14 s (83 irreducible k-points) on 4 vCPUs (AMD EPYC), summing to 39 s.", "Together these used 23 vCPU-minutes."]}}